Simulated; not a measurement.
{"formula": "AgPdGaO4", "space_group": "Imma", "property": "surface energy and band edges", "of": {"face": "(0 0 1)", "terminations": ["half a plane of Ag, with 2 O at 0.79 Å beneath it as cut", "half a plane of Ag, with 2 O at 1.07 Å beneath it as cut"]}, "method": {"name": "r²SCAN on a slab, with HSE06 for the band edges that are marked so", "program": "dft", "known_error": "In our tests on ten faces, ionisation energies were on average 0.4 eV off in HSE06 and 0.8 in r²SCAN, and up to 1.1 and 1.7 too low (MgO), and seven faces' affinities 0.3 and 0.4 eV off on average, and up to 0.9 and 1.2; the surface energy is untested."}, "notes": ["The band edges given are the crystal's own.", "The surface stress is rough: in our test on one face of a metal, it went from 0.8 to 1.9 N/m with the mesh and the thickness.", "The cut leaves half of one plane on each side, and a face that ends in a whole plane can have very different values.", "The cut breaks 5.2 Ag–O (2.18 to 2.22 Å), 5.2 Ga–O (2.03 Å) and 5.2 Pd–O (2.04 Å) bonds per nm², for the two new faces together.", "The slab's two sides differ, so its energy and stress are their means, and any pair of numbers is in the order of the terminations.", "The slab is bare and stoichiometric. A learned potential (PET-OMat) chose its cut and starting positions, from which r²SCAN relaxed it, with its middle held. A reconstruction may have been missed.", "The remaining notes are on the crystal's structure and ground state.", "r²SCAN puts Cu's and Ag's filled d levels too high, so such a compound's gap is typically 0.8 to 1.5 eV too narrow, and can close."], "caution": "Some of these results are doubtful; see the notes after them.", "values": {"mean_surface_energy_J_per_m2": 1.11, "ionisation_energy_eV": [5.33, 5.41], "electron_affinity_eV": [4.92, 5.01], "ionisation_energy_hse06_eV": [6.03, 5.82], "electron_affinity_hse06_eV": [4.8, 4.59], "work_function_eV": [5.18, 5.26], "mean_tensile_surface_stress_averaged_over_directions_N_per_m": 0.4, "outer_atoms_move_out_from_slab_middle_A": [{"Ag": -0.5}, {"Ag": -0.34}]}, "structure": {"cell": {"a": 6.026, "b": 6.33, "c": 8.724}, "sites": [["Ag", "4e", 0, 0.25, 0.6406], ["Pd", "4a", 0, 0, 0], ["Ga", "4c", 0.25, 0.25, 0.25], ["O", "8h", 0, 0.0462, 0.2313], ["O", "8i", 0.2132, 0.25, 0.0183]], "relaxed_in": "r²SCAN", "starting_structure": "a calculated one from the Alexandria database", "slab": {"atoms": 140, "thickness_A": 21.8, "surface_cell": {"a": 8.74, "b": 8.74, "gamma": 87.2}}}, "ground_state": {"method": "r²SCAN", "program": "dft", "energy_above_hull_meV_per_atom": 46, "magnetic_order": "none"}, "notes_on_the_results": {"notes": ["The slab has no gap, because its faces have states of their own or charge passes between them. Moments or a larger reconstruction could open a gap and lower the energy.", "HSE06 was run on a mesh that is coarse for a slab with no gap, so its band edges are less sure.", "Another cut of this face, which the learned potential puts about as low or lower, wasn't calculated to the end or failed a check."]}, "run_times": {"this_property": ["The learned potential PET-OMat, first guess at the structure, which DFT may not use (14 atoms): 11 s on 4 vCPUs (Intel Xeon).", "The learned potential PET-OMat, screening and relaxations of candidate slabs, 3 runs (at most 128 atoms): from 2.4 min (1 face) to 11 min (12 faces) on 16 vCPUs, summing to 17 min.", "r²SCAN single point, 24 runs: from 14 s (28 atoms, 128 k-points) to 7.6 min (140 atoms, 49 k-points, cell with vacuum) on 16 vCPUs, summing to 46 min.", "r²SCAN single point, 3 runs (14 atoms): from 15 s (175 k-points) to 49 s (200 k-points) on 4 vCPUs, summing to 83 s.", "r²SCAN relaxation in a fixed cell, 8 runs (cell with vacuum): from 71 s (84 atoms, 9 k-points, 6 steps) to 7.6 min (140 atoms, 25 k-points, 5 steps) on 16 vCPUs (AMD EPYC), summing to 22 min.", "HSE06 single point with band energies (14 atoms, 108 k-points, bands at 6 k-points): 28 s on 16 vCPUs (AMD EPYC).", "r²SCAN single point with band energies, 2 runs (14 atoms, bands at 1 k-point): 17 s (108 k-points) and 18 s (5×5×5 k-mesh) on 4 vCPUs (Intel Xeon).", "r²SCAN single point with band energies, 2 runs (140 atoms, cell with vacuum): 5.8 min (16 k-points, bands at 16 k-points) and 5.8 min (54 k-points, bands at 14 k-points) on 16 vCPUs (AMD EPYC).", "HSE06 single point, 3 runs (84 atoms, cell with vacuum): from 2.6 min (4 k-points) to 11 min (8 k-points) on 16 vCPUs (AMD EPYC), summing to 24 min.", "Together these used 32 vCPU-hours.", "These runs were for 6 cuts of its faces together."]}}